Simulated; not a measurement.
{"formula": "MnRh6Al5", "space_group": "Cmmm", "property": "magnetic ground state among collinear orders", "method": {"name": "r²SCAN", "program": "dft", "known_error": "On metals of V to Ni other than oxides and halides in our tests, it told rightly whether a magnet has a net moment or is an antiferromagnet in 82 of 96, made strong magnets' net moments 14% too large on average, and gave moments to 13 of 22 that have no magnetic order. Its competing phases and elements may have used any of our builds. Put on one zero, their energies agreed within 0.13 meV per atom in nine of ten, but about one magnetic run in fifty ended in another state."}, "notes": ["The moments are spins alone, and a site's is that within a sphere whose radius is about 0.4 of its atom's shortest bond.", "A label such as Rh1 counts that element's sites, in the structure's order.", "The polarisation is averaged over about 0.1 eV.", "Moments that are too large can reverse the polarisation's sign, as they do in iron.", "In our tests r²SCAN made most magnetic metals' net moments too large, a few by over half. A weak moment can be several times too large, and even a large one may not be real."], "caution": "Some of these results are doubtful; see the notes after them.", "structure": {"cell": {"a": 4.224, "b": 12.67, "c": 5.981}, "sites": [["Mn", "2a", 0, 0, 0], ["Rh", "4l", 0, 0.5, 0.2559], ["Rh", "8n", 0, 0.169, 0.2519], ["Al", "2d", 0, 0, 0.5], ["Al", "4i", 0, 0.3356, 0], ["Al", "4j", 0, 0.3336, 0.5]], "relaxed_in": "r²SCAN", "starting_structure": "a calculated one from the Alexandria database"}, "values": {"magnetic_order": "ferromagnetic", "kind_of_order_is_decided_in_this_method": true, "net_moment_μB_per_formula_unit": 4.68, "magnetisation_T": 0.34, "site_moments_μB": {"Mn": 3.93, "Rh1": 0.2, "Rh2": 0.12}, "spin_polarisation_at_fermi_level_percent": 14, "list_of_orders": [{"order": "parallel spins", "energy_meV_per_magnetic_atom": 0}, {"order": "spins opposed in none of the Mn–Mn pairs at 4.22 Å, half at 5.98 Å and none at 6.68 Å", "energy_meV_per_magnetic_atom": 1.7}, {"order": "spins opposed in none of the Mn–Mn pairs at 4.22 Å, all at 5.98 Å and none at 6.68 Å", "energy_meV_per_magnetic_atom": 24}, {"order": "spins opposed in none of the Mn–Mn pairs at 4.22 Å, none at 5.98 Å and all at 6.68 Å", "energy_meV_per_magnetic_atom": 26}, {"order": "spins opposed in all of the Mn–Mn pairs at 4.22 Å, all at 5.98 Å and half at 6.68 Å", "energy_meV_per_magnetic_atom": 37}]}, "ground_state": {"method": "r²SCAN", "program": "dft", "energy_above_hull_meV_per_atom": 0}, "notes_on_the_results": {"notes": ["By their coarse meshes of k-points, the list's energies can be several meV off.", "This is the lowest state found from seven collinear starts. The list's distances and energies, per Mn, are from rougher runs with fewer k-points, on the structure relaxed from parallel spins. With the full k-points, and relaxed only where that promised a gain, the best other state of short period (spins opposed in none of the pairs at 4.22 Å, all at 5.98 Å and none at 6.68 Å) lies 15.9 meV per Mn higher. An order that turns over less often, as with two layers up and two down, or unevenly, as with one spin in four, lies closer to parallel spins, at +9.5 meV per Mn with the full k-points, but isn't counted as the best other state. The list leaves out further states, from +31 up."]}}